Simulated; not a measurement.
{"formula": "CrSe", "space_group": "P6_3/mmc", "property": "surface energy and work function", "of": {"face": "(1 0 -1 1)", "termination": "half a plane of Cr, with Se at 1.21 Å beneath it as cut"}, "method": {"name": "r²SCAN on a slab", "program": "dft", "known_error": "In our r²SCAN tests on four faces of Fe and Ni, work functions were 0.25 to 1.0 eV too low, and Fe's mean surface energy matched measurement; other magnets' are untested."}, "notes": ["The slab was started in the crystal's magnetic order, and no other was tried at the face.", "The surface stress is rough: in our test on one face of a metal, it went from 0.8 to 1.9 N/m with the mesh and the thickness.", "The moments are sizes, for each element's outermost atoms, however deep those lie. Each is within a sphere whose radius is about 0.4 of its atom's shortest bond, so a change in that bond at the face changes the value by that alone.", "The cut leaves half of one plane on each side, and a face that ends in a whole plane can have very different values.", "The cut breaks 18.8 Cr–Se (2.68 Å) bonds per nm², for the two new faces together.", "The slab is bare and stoichiometric. A learned potential (PET-OMat) chose its cut and starting positions, from which r²SCAN relaxed it. A reconstruction may have been missed, and no other thickness was tried.", "The remaining notes are on the crystal's structure and ground state.", "A real form can lie above another if it is made at high pressure or temperature. DFT can also misrank two forms, as r²SCAN puts rutile above anatase, and hcp Co above bcc.", "Without a U, r²SCAN can turn an insulating sulfide or selenide with moments into a metal, as r²SCAN did GaV₄S₈ in our tests, though most such metals had no gap in HSE06 either.", "r²SCAN can give a metal moments that are too large, or that the real one lacks, and can choose the wrong order.", "r²SCAN's large moments on Cr made several metals' volumes over 5% too large in our tests.", "r²SCAN puts the magnetic metals Cr, Fe and Co too low in energy beside many of their compounds, so this crystal's energy above the hull may be too high."], "caution": "The crystal's structure or ground state is in some doubt; see the notes after the results.", "structure": {"cell": {"a": 3.779, "c": 6.226}, "sites": [["Cr", "2a", 0, 0, 0], ["Se", "2c", "1/3", "2/3", 0.25]], "relaxed_in": "r²SCAN", "starting_structure": "a measured one from the Crystallography Open Database", "slab": {"atoms": 32, "thickness_A": 11.6, "surface_cell": {"a": 7.28, "b": 7.56, "gamma": 105.0}}}, "values": {"surface_energy_J_per_m2": 0.59, "work_function_eV": 4.02, "tensile_surface_stress_averaged_over_directions_N_per_m": 1.1, "outer_atoms_move_out_from_slab_middle_A": {"Cr": -0.57}, "moment_within_spheres_of_topmost_atoms_μB": {"Cr": 3.74}, "their_moment_within_spheres_in_the_crystal_μB": {"Cr": 3.71}}, "ground_state": {"method": "r²SCAN", "program": "dft", "energy_above_hull_meV_per_atom": 38, "magnetic_order": "ferromagnetic"}, "notes_on_the_results": {"notes": ["The remaining notes are on the crystal's structure and ground state.", "Its volume ends 7% larger than in the measured structure from which it began, which is beyond the usual error.", "Another structure of this formula, one built by analogy with a form of MnSe, in space group Fm-3m, lies 9 meV per atom below the crystal.", "The Cr ions lie on a symmetry axis and, by a rough count from the net moment, may have their d level partly filled, and no run started from a Jahn–Teller distortion that alternates from ion to ion. So r²SCAN could have missed a gap that needs such a distortion, or an order of the orbitals or charges."]}, "run_times": {"this_property": ["The learned potential PET-OMat, first guess at the structure, which DFT may not use (4 atoms): 8 s on 4 vCPUs (AMD EPYC).", "The learned potential PET-OMat, screening and relaxations of candidate slabs, 3 runs (at most 96 atoms): from 26 s (1 face) to 2.0 min (13 faces) on 16 vCPUs, summing to 2.9 min.", "r²SCAN relaxation in a fixed cell, 3 runs (spin-polarised, cell with vacuum, 4 steps): from 32 s (16 atoms, 60 k-points) to 1.7 min (32 atoms, 25 k-points) on 16 vCPUs (AMD EPYC), summing to 3.4 min.", "r²SCAN single point, 5 runs (spin-polarised): from 23 s (8 atoms, 1,485 k-points) to 2.1 min (32 atoms, 64 k-points, cell with vacuum) on 16 vCPUs (AMD EPYC), summing to 6.0 min.", "r²SCAN single point (4 atoms, 2,700 k-points, spin-polarised): 1.7 min on 4 vCPUs (AMD EPYC).", "Together these used 3.4 vCPU-hours.", "These runs were for 3 cuts of its faces together."]}}